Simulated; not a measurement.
{"formula": "Ca5Ga2Sn", "space_group": "I4/mcm", "property": "Mössbauer parameters", "of": {"nucleus": "119Sn"}, "method": {"name": "r²SCAN", "program": "dft", "known_error": "In our tests its isomer shifts missed 27 measured ones by 0.12 mm/s on average, and its splittings were typically a quarter off, and too large for tin(II)."}, "notes": ["The parameters are for atoms at rest. Velocities are for the γ ray of 23.87 keV. The splitting has the sign of eQVzz, for the excited level's tabulated quadrupole moment Q of −132 mb (Stone, IAEA, INDC(NDS)-0833, 2021).", "The hyperfine field rests on the calculated magnetic order, leaves out its orbital and dipolar parts, and isn't given as a value. At Sb in Pd₂MnSb it was 15% too large (Phys. Rev. C 13, OSTI 7362589).", "The isomer shift is against CaSnO₃ or SnO₂, from the density at the nucleus by a straight line that is fitted to the measured shifts of 27 sites. How well it ranks similar crystals hasn't been tested.", "Spin–orbit coupling is left out, which can move the gradients at and beside Sn. In our tests it moved some heavy elements' by next to nothing, and Bi's in Bi₂Se₃ by over half.", "The gradients are those of the magnetic state, whose order, uneven filling of the orbitals or slight distortion can give a site a gradient or an asymmetry that the structure's symmetry forbids."], "caution": "The crystal's structure or ground state is in some doubt; see the notes after the results.", "values": {"sites": {"Sn": {"isomer_shift_mm_per_s": 1.84, "quadrupole_splitting_mm_per_s": 0.13, "Vzz_1e21_V_per_m2": -1.52, "asymmetry": 0, "Vzz_axis": "along c (towards a neighbouring Ca)", "contact_hyperfine_field_T": null}}}, "structure": {"cell": {"a": 8.059, "c": 14.741}, "sites": [["Ca", "4c", 0, 0, 0], ["Ca", "16l", 0.1804, 0.6804, 0.1373], ["Ga", "8h", 0.3904, 0.8904, 0], ["Sn", "4a", 0, 0, 0.25]], "relaxed_in": "r²SCAN", "starting_structure": "a calculated one from the Alexandria database"}, "ground_state": {"method": "r²SCAN", "program": "dft", "energy_above_hull_meV_per_atom": 1, "magnetic_order": "antiferromagnetic", "kind_of_order_is_decided_in_this_method": false}, "notes_on_the_results": {"notes": ["At Sn the calculation gives a contact hyperfine field of zero.", "By Löwdin's projections, Sn's valence shell holds 1.47 s and 3.68 p electrons, of which the p orbital along the axis of Vzz holds 1.22 electrons, and the two across it 1.23 each on average. These counts move charge from anions to cations, so they compare only between sites with like neighbours, and to about 0.03 electron. In our tests an imbalance of under 0.2 electron followed the gradient poorly. In a few test crystals an s electron was worth about +3.6 mm/s of shift, and a p electron −0.4.", "The remaining notes are on the crystal's structure and ground state.", "The magnetic order is undecided, since the lowest states are too close to rank with confidence. Only some starts reach its moments, and DFT often gives such a metal moments that the real one lacks, so this one's may not be real."]}, "run_times": {"this_property": ["r²SCAN single point with electric field gradients, 2 runs (32 atoms, spin-polarised): 45 s (75 k-points) and 1.9 min (128 k-points) on 16 vCPUs (AMD EPYC).", "r²SCAN single point (32 atoms, 100 k-points, spin-polarised): 92 s on 16 vCPUs (AMD EPYC).", "Together these used 67 vCPU-minutes."]}}